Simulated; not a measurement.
{"formula": "Nb2Ir2GaBi", "space_group": "I-42d", "property": "spin–orbit splittings at the band edges", "method": {"name": "r²SCAN with spin–orbit coupling", "program": "dft", "known_error": "In our tests on 11 semiconductors with no atom heavier than tellurium, r²SCAN's split-off energies were typically 5% under the measured ones (in Carrier and Wei, arXiv:cond-mat/0403409), while its gaps are usually too narrow, and its spin splittings have had only one test against measurement (Sakano et al., arXiv:1205.3005)."}, "notes": ["The bands, and so the gap, were made self-consistent with spin–orbit coupling, with no atom moved.", "Coordinates of k are in the reciprocal axes of the conventional cell.", "The remaining notes are on the crystal's structure and ground state.", "In an intermetallic compound, boride, carbide or silicide of a transition metal, the gap in r²SCAN can be too wide as well as too narrow."], "structure": {"cell": {"a": 6.174, "c": 12.308}, "sites": [["Nb", "8c", 0, 0, 0.2432], ["Ir", "8d", 0.2352, 0.25, 0.125], ["Ga", "4a", 0, 0, 0], ["Bi", "4b", 0, 0, 0.5]], "relaxed_in": "r²SCAN", "starting_structure": "a calculated one from the Open Quantum Materials Database"}, "values": {"r²SCAN_gap_without_the_coupling_eV": 0.68, "r²SCAN_gap_with_the_coupling_eV": 0.68, "valence_top_at": "near k = (0.48, 0.48, 0)", "conduction_bottom_at": "Γ", "valence_spin_splitting_meV": 13, "valence_spin_splitting_coefficient_α_eV_Å": 0.22, "conduction_spin_splitting_meV": 0, "conduction_spin_splitting_coefficient_α_eV_Å": "under 0.05"}, "ground_state": {"method": "r²SCAN", "program": "dft", "energy_above_hull_meV_per_atom": 30, "magnetic_order": "none"}, "notes_on_the_results": {"notes": ["Without the coupling, neither edge is a threefold level that lies clear of the other bands, so no split-off energy is given.", "Spins at the valence edge: the band's two branches lie 13 meV apart. The edge lies 0.030 Å⁻¹ from the zone-boundary point k = (0.5, 0.5, 0), where time reversal makes them meet, and 1.7 meV higher than the band there. Near that point they part by 2αk, with a linear coefficient α of 0.22 eV Å along [1 1 0], 0.14 along [0 0 1], and next to nothing at right angles to both. The spins keep mostly to one axis, along [1 −1 0]. Their component along it makes up 100% of their squared length, with each direction of k weighted by its splitting squared. The points that are equivalent to it, or nearly, have other axes, and over them all the share is 50%. Rashba's pattern makes up 50% of the spins' squared length, with the same weights.", "Spins at the conduction edge: the band's two branches lie within 1 meV of each other. Near Γ they have no splitting that is linear in k, or one with a coefficient under 0.05 eV Å. The fit gives about 0.038, which is too small to be resolved here."]}, "run_times": {"this_property": ["r²SCAN+SOC single point with band energies (12 atoms, 75 k-points, with a search for the band edges over many further k-points): 87 s on 16 vCPUs (Intel Xeon)."]}}